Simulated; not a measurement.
{"formula": "ScNi9Ge2", "space_group": "P4/mmm", "property": "relaxed structure and formation energy", "method": {"name": "r²SCAN", "program": "dft", "known_error": "On magnetic metals in our tests, it missed measured formation enthalpies by 0.08 eV per atom and volumes by 2% on average. Its competing phases and elements may have used any of our builds. Put on one zero, their energies agreed within 0.13 meV per atom in nine of ten, but about one magnetic run in fifty ended in another state."}, "notes": ["A learned potential took the relaxation's first steps, and DFT finished it. No distortion of lower symmetry was looked for, except any that an order of spins or orbitals brings, so the crystal may be unstable against one.", "The hull is built from a list of measured and predicted phases of these elements, in the same method. Most of those were relaxed by a learned potential and then loosely by DFT, which in a few left the potential's cell as it was.", "In our tests the cohesive energies of 22 transition metals missed by 0.4 eV per atom on average, and a compound carries its elements' errors in proportion.", "The states at the Fermi level are averaged over about 0.1 eV.", "A label such as Ni1 counts that element's sites, in the structure's order.", "The formation energy is relative to hcp Sc (ferromagnetic in r²SCAN, unlike the real metal; the moments lower that metal by about 40 meV per Sc atom), ferromagnetic fcc Ni and diamond Ge.", "Our list of phases has no other structure of this formula, so none was compared."], "caution": "Some of these results are doubtful; see the notes after them.", "values": {"formation_energy_eV_per_atom": -0.279, "energy_above_hull_meV_per_atom": 30, "cohesive_energy_eV_per_atom": 4.75, "band_gap_eV": 0.0, "states_at_fermi_level_per_eV_per_atom": 0.61, "unenhanced_sommerfeld_coefficient_mJ_per_K2_per_mol_of_atoms": 1.43, "density_g_per_cm3": 8.67, "volume_Å3_per_atom": 11.47, "magnetic_order": "ferromagnetic", "kind_of_order_is_decided_in_this_method": false, "net_moment_μB_per_formula_unit": 0.95, "dimensions_of_bonding": 3, "is_polar": false, "nearest_neighbours_Å": {"Ni–Ge": 2.46, "Ni–Ni": 2.48, "Sc–Ni": 2.54}, "neighbours": {"Sc": "12 Ni (4 at 2.54 and 8 at 2.61 Å) [cuboctahedron]", "Ni1": "4 Sc at 2.54 Å and 8 Ni at 2.61 Å [cuboctahedron]", "Ni2": "8 Ni (4 at 2.48 and 4 at 2.54 Å) and 4 Ge at 2.50 Å [cuboctahedron]", "Ni3": "8 Ni (4 at 2.48 and 4 at 2.49 Å) and 4 Ge at 2.54 Å [cuboctahedron]", "Ni4": "2 Ge at 2.46 Å, 8 Ni (2 at 2.49, 4 at 2.54 and 2 at 2.61 Å) and 2 Sc at 2.61 Å [cuboctahedron]", "Ge": "12 Ni (4 at 2.46, 4 at 2.50 and 4 at 2.54 Å) [cuboctahedron]"}, "shortest_distances_of_other_pairs_Å": {"Ge–Ge": 3.47, "Sc–Ge": 3.58, "Sc–Sc": 3.6}, "lowest_mixture_of_other_formulas": [{"formula": "Sc6Ni16Ge7", "space_group": "Fm-3m", "share_of_atoms": 0.403, "formation_energy_eV_per_atom": -0.6, "structure_is_from": "the Materials Project"}, {"formula": "Ni", "share_of_atoms": 0.319}, {"formula": "Ni3Ge", "space_group": "Pm-3m", "share_of_atoms": 0.278, "formation_energy_eV_per_atom": -0.244, "structure_is_from": "the Materials Project"}], "energy_above_that_mixture_meV_per_atom": 30}, "structure": {"cell": {"a": 3.598, "c": 10.63}, "sites": [["Sc", "1a", 0, 0, 0], ["Ni", "1c", 0.5, 0.5, 0], ["Ni", "2e", 0, 0.5, 0.5], ["Ni", "2h", 0.5, 0.5, 0.3398], ["Ni", "4i", 0, 0.5, 0.1783], ["Ge", "2g", 0, 0, 0.3367]], "relaxed_in": "r²SCAN", "before_relaxation": {"source": "a calculated one from the Alexandria database", "space_group": "P4/mmm", "cell": {"a": 3.641, "c": 10.748}, "sites": [["Sc", "1a", 0, 0, 0], ["Ni", "1c", 0.5, 0.5, 0], ["Ni", "2e", 0, 0.5, 0.5], ["Ni", "2h", 0.5, 0.5, 0.3393], ["Ni", "4i", 0, 0.5, 0.1778], ["Ge", "2g", 0, 0, 0.3361]]}}, "notes_on_the_results": {"notes": ["The relaxed crystal is itself among the listed phases, one from Alexandria.", "The magnetic order is undecided, since the lowest states are too close to rank with confidence. DFT often gives a metal weak moments that the real one lacks, so this one's may not be real."]}, "run_times": {"relaxation_and_ground_state": ["The learned potential PET-OMat, first guess at the structure, which DFT may not use (12 atoms): 10 s on 4 vCPUs (AMD EPYC).", "r²SCAN single point, 9 runs (12 atoms): from 13 s (256 k-points, light settings) to 66 s (256 k-points, spin-polarised, light settings) on 4 vCPUs (AMD EPYC), summing to 5.0 min.", "r²SCAN single point, 2 runs (spin-polarised): 14 s (12 atoms, 600 k-points) and 54 s (24 atoms, 128 k-points, light settings) on 16 vCPUs (AMD EPYC).", "r²SCAN relaxation (12 atoms, 300 k-points, spin-polarised, 5 steps): 14 s on 16 vCPUs (AMD EPYC).", "r²SCAN single point with band energies (12 atoms, 600 k-points, bands at 164 k-points, spin-polarised): 26 s on 16 vCPUs (AMD EPYC).", "Together these used 49 vCPU-minutes."]}}